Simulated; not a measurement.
{"formula": "Sc2HfTiAs4", "space_group": "P2/m", "property": "magnetic ground state among collinear orders", "method": {"name": "r²SCAN", "program": "dft", "known_error": "On metals with no moment on V to Ni or in an f shell in our tests, it told rightly whether a magnet has a net moment or is an antiferromagnet in 4 of 7, gave moments to 7 of 18 that have no magnetic order, and made weak magnets' moments several times too large. Its competing phases and elements may have used any of our builds. Put on one zero, their energies agreed within 0.13 meV per atom in nine of ten, but about one magnetic run in fifty ended in another state."}, "notes": ["The moments are spins alone, and a site's is that within a sphere whose radius is about 0.4 of its atom's shortest bond.", "The values with spin–orbit coupling rest on a further run, with no atom moved and the spins started along c. All the others leave it out.", "r²SCAN can give a metal moments that are too large, or that the real one lacks, and can choose the wrong order."], "caution": "Some of these results are doubtful; see the notes after them.", "structure": {"cell": {"a": 6.579, "b": 3.804, "c": 6.621, "beta": 109.53}, "sites": [["Sc", "1a", 0, 0, 0], ["Sc", "1e", 0.5, 0.5, 0], ["Hf", "1f", 0, 0.5, 0.5], ["Ti", "1g", 0.5, 0, 0.5], ["As", "2m", 0.2526, 0, 0.7459], ["As", "2n", 0.257, 0.5, 0.258]], "relaxed_in": "r²SCAN", "starting_structure": "a calculated one from the Alexandria database"}, "values": {"magnetic_order": "antiferromagnetic", "kind_of_order_is_decided_in_this_method": true, "net_moment_μB_per_formula_unit": 0.0, "site_moments_μB": {"Ti": [0.64, -0.64]}, "with_spin_orbit": {"sizes_of_spin_moments_μB": {"Ti": 0.66}}, "without_it_on_the_same_k_points": {"sizes_of_spin_moments_μB": {"Ti": 0.66}}, "list_of_orders": [{"order": "parallel spins", "energy_meV_per_magnetic_atom": 0}, {"order": "the ground state's order (spins opposed in none of the Ti–Ti pairs at 3.80 Å, all at 6.58 Å and all at 6.62 Å)", "energy_meV_per_magnetic_atom": 2.9}, {"order": "spins opposed in all of the Ti–Ti pairs at 3.80 Å, none at 6.58 Å and none at 6.62 Å", "energy_meV_per_magnetic_atom": 3.0}, {"order": "spins opposed in none of the Ti–Ti pairs at 3.80 Å, none at 6.58 Å and all at 6.62 Å", "energy_meV_per_magnetic_atom": 12.3}]}, "ground_state": {"method": "r²SCAN", "program": "dft", "energy_above_hull_meV_per_atom": 38}, "notes_on_the_results": {"notes": ["By their coarse meshes of k-points, the list's energies can be several meV off.", "Spins are parallel out to 3.80 Å, and opposed in all of the Ti–Ti pairs at 6.58 Å and in all at 6.62 Å. The spins form alternating (1 0 −1) layers, 5.4 Å apart.", "This is the lowest state found from ten collinear starts. The list's distances and energies, per Ti, are from rougher runs with fewer k-points, on the structure relaxed from parallel spins. With the two compared states relaxed and with the full k-points, this state lies 8.8 meV per Ti below parallel spins. The list leaves out further states, from +12.5 up."]}}